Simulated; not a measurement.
{"step": "Rh(cod)(Cp)* + O* → Rh(cyclo[CCHCHCHCH])(cod)* + OH*", "abbreviations": {"cod": "1,5-cyclooctadiene, C8H12", "Cp": "cyclopentadienyl, C5H5"}, "face": "Rh(211)", "about": "Part of a network of reactions for the thermal atomic layer deposition of Rh on itself. The slab was cut from the crystal at rev-vdW-DF2's lattice (a = 3.811 Å), and is 8.4 Å thick, with its lowest 50% of atoms held. It has (111) terraces three atoms wide, between (100) steps. In rev-vdW-DF2's tests of this slab with Cl, CO and an adatom, a finer k-mesh than the energies' moved an energy of adsorption by up to 0.02 eV (1.3%), a wider cell (where the site was the same) by 0.006 eV (0.4%), and more held layers by 0.03 eV (1.7%), where the percentages are of those energies' mean size. The clean slab has no moment in rev-vdW-DF2, but r²SCAN+rVV10 has a magnetic state that is 2 meV an atom lower, which isn't used.", "method": "Plane-wave PAW DFT in our DFT code. rev-vdW-DF2 made the structures and vibrations, from starts that learned potentials proposed, and r²SCAN+rVV10, optB88-vdW and RPBE are single points on those structures. optB88-vdW is close kin to rev-vdW-DF2, so their agreement shows little, and RPBE has no dispersion, so it binds large fragments too weakly. A star marks what is adsorbed. Each fragment is alone in its cell on a clean face, where a film that grows is crowded and rough. Energies are electronic, with no zero-point energy unless they say so. The slab is Rh120, with its lowest 60 atoms held, in a cell of 1.78 nm² by 27.5 Å, with a dipole correction. Its k-mesh is 2×2 shifted for structures and 2×2 shifted for energies, which are extrapolated from a Gaussian smearing of 0.2 eV. Each energy had a search for lower electronic states. rev-vdW-DF2's also tested for a magnet, and the other methods have spin only where it found one. Wavenumbers are with the slab held still, so by the reduced mass the stretch of a bond to one of its atoms is too low, by up to about half where that atom is much the lighter. Reactants and products are each at their lowest found, and apart, from runs that aren't among those timed here. For a metal complex that any cycle doses, a whole silane, H2, O2, O3 and N2O, that is only among the forms in which it lands from the gas. Atoms count as bonded within 1.22 times the sum of their covalent radii plus 0.1 Å, and hollows of different stacking aren't told apart.", "search": "The learned potential PET-MAD began 18 scans and 40 guesses with the bonds half made, and refined the lowest, which it also tried at 24 other places. Another learned potential climbed from 32 copies of the lowest tops. DFT tried 2 of the lowest paths, and a lower one may exist. Moves between sites and conformers are taken to be faster than the step. One calculator jumped between all these structures, which is the likely cause of any warning on its trajectory's energy.", "known_errors": ["Against 15 barriers of small molecules on Ru, Rh, Ir and NiAl, derived from measurements (three are those of functionals that match molecular beams, one of them RPBE), the mean absolute error was 0.41 eV (46% of the mean size) in rev-vdW-DF2, 0.50 (55%) in r²SCAN+rVV10, 0.35 (39%) in optB88-vdW and 0.16 (18%) in RPBE. On average rev-vdW-DF2 put the 7 from the gas 0.56 eV (77%) too low, the 5 splittings on the surface 0.29 eV (31%) too low and the 3 recombinations 0.28 eV (22%) too high. In rev-vdW-DF2, 29 differences between them of over 0.2 eV (0.87 on average) were 58% off, and 86% had the right sign. So rev-vdW-DF2 missed our pass mark (0.2 eV and 25%, with differences under 50% off and 85% right in sign). RPBE met it. Trends between faces are barely tested. No measured case had a halogen, a precursor or a large ligand, or was on Mo or a silicide.", "In all 26 whole reactions that were checked against tabulated enthalpies (of metal halides, carbonyls and RuO₄), all four methods put the way from the gaseous precursor to the film too far uphill, by a mean 1.6 to 1.9 eV a molecule (47% to 57% of the mean size). Their spread doesn't show this error, and how it's shared among the steps is unknown.", "A random 162 steps were searched again on PET-MAD alone, about three times as hard and from another seed. In rev-vdW-DF2 its top was over 0.1 eV lower (about 14% of a typical barrier) in 24, and that much higher in 11. Only 10 of the lower ones were converged saddles that lead to the products, and those were at most 0.5 eV lower.", "As a test of the program alone, VASP made r²SCAN+rVV10 single points on the same structures for 1099 steps of smaller fragments without spin. Its barriers differed from our DFT code's by a mean 0.004 eV (0.6% of their mean size), and by at most 0.03."], "outcome": "The top is a saddle that was converged on DFT's forces, with a negative curvature along its mode. DFT relaxations from its two sides gave the structures before and after it. Those could stop at 0.05 eV/Å, so either may be a shelf and no true minimum.", "top_above_the_reactants_eV": {"rev-vdW-DF2": 1.17, "r²SCAN+rVV10": 1.26, "optB88-vdW": 1.16, "RPBE": 1.13, "range": "0.13 eV, 11% of their mean size (0.10 eV without RPBE)"}, "reaction_energy_eV": {"rev-vdW-DF2": -1.25, "r²SCAN+rVV10": -1.35, "optB88-vdW": -1.2, "RPBE": -1.61, "range": "0.41 eV, 30% of their mean size (0.15 eV without RPBE)", "signs": "agree"}, "rates": {"about": "By transition-state theory, at kT/h over the highest in free energy of the top and the two sides, with no tunnelling, diffusion or count of equivalent paths. Where two fragments meet, a constant is per site, and is to be multiplied by both coverages. The adsorbate's atoms vibrate harmonically on a rigid slab, with imaginary modes and those under 50 cm⁻¹ raised to that, which understates the entropy of what is loosely bound.", "°C": [200, 300, 400], "forward": {"rev-vdW-DF2_zero_point_change_to_the_top_eV": -0.16, "rev-vdW-DF2_prefactor_over_the_top_at_300_°C_per_s": "2.2e+13", "log10_rate_constant_per_s": {"rev-vdW-DF2": [2.5, 4.5, 5.8], "r²SCAN+rVV10": [1.5, 3.7, 5.2], "optB88-vdW": [2.5, 4.5, 5.9], "RPBE": [2.9, 4.8, 6.1], "range": [1.4, 1.1, 0.9], "range_without_RPBE": [1.0, 0.8, 0.7]}}, "backward": {"rev-vdW-DF2_zero_point_change_to_the_top_eV": -0.18, "rev-vdW-DF2_prefactor_over_the_top_at_300_°C_per_s": "1.1e+13", "log10_rate_constant_per_s": {"rev-vdW-DF2": [-10.8, -6.6, -3.6], "r²SCAN+rVV10": [-12.8, -8.3, -5.0], "optB88-vdW": [-10.3, -6.1, -3.2], "RPBE": [-14.3, -9.5, -6.1], "range": [4.0, 3.4, 2.9], "range_without_RPBE": [2.5, 2.2, 1.8]}}}, "in_rev-vdW-DF2": {"apart": {"Rh(cod)(Cp)*": "Rh to 5 Rh; C to 1 Rh (×5)", "O*": "O to 2 Rh", "Rh(cyclo[CCHCHCHCH])(cod)*": "Rh to 5 Rh; C to 1 Rh (×7); H to 1 Rh", "OH*": "O to 2 Rh"}, "along_the_path": {"before": {"eV_against_the_top_on_the_structures_mesh": -1.04, "parting_C22–H23_Å": 1.11, "forming_H23–O32_Å": 2.95, "bonded": "Rh to 5 Rh; C to 1 Rh (×5); O to 2 Rh"}, "top": {"eV_against_the_top_on_the_structures_mesh": 0.0, "parting_C22–H23_Å": 1.42, "forming_H23–O32_Å": 1.32, "bonded": "Rh to 5 Rh; C to 1 Rh (×5); O to 2 Rh"}, "after": {"eV_against_the_top_on_the_structures_mesh": -1.21, "parting_C22–H23_Å": 3.44, "forming_H23–O32_Å": 0.98, "bonded": "Rh to 5 Rh; C to 1 Rh (×4); C to 2 Rh; O to 2 Rh"}}, "at_the_top": {"bonds_to_the_slab_Å": {"Rh1–Rh(s)": [2.62, 2.63, 2.81, 2.82, 2.83], "C14–Rh(s)": [2.09], "C22–Rh(s)": [2.14], "C24–Rh(s)": [2.48], "C26–Rh(s)": [2.26], "C30–Rh(s)": [2.15], "O32–Rh(s)": [1.99, 2.02]}, "own_bonds_Å": {"Rh1–C2": 2.24, "Rh1–C4": 2.21, "C2–C4": 1.4, "C4–C6": 1.52, "C6–C9": 1.54, "Rh1–C12": 2.19, "C9–C12": 1.54, "C12–C14": 1.48, "C14–C16": 1.52, "C2–C19": 1.51, "C16–C19": 1.54, "C22–C24": 1.46, "C24–C26": 1.43, "Rh1–C28": 2.35, "C26–C28": 1.48, "C22–C30": 1.47, "C28–C30": 1.47}, "bader_charge_e": -0.83, "bader_charges_e": {"Rh1": 0.25, "C2": -0.09, "C4": -0.09, "C6": 0.04, "C9": 0.05, "C12": -0.1, "C14": -0.09, "C16": 0.04, "C19": 0.03, "C22": -0.27, "C24": -0.08, "C26": -0.11, "C28": -0.09, "C30": -0.11, "O32": -0.85}, "work_function_eV": {"clean": 5.14, "with_it": 4.45}, "d_band_centre_of_the_bonded_atoms_when_clean_eV": -1.74, "largest_move_of_a_slab_atom_Å": 0.17, "wavenumbers_cm-1": "1641i 56 59 86 104 118 124 137 146 191 202 207 227 237 250 269 280 308 318 335 344 360 375 442 488 519 527 550 559 620 669 677 705 729 741 760 764 775 795 810 836 842 849 866 930 939 951 961 967 986 991 1004 1034 1047 1079 1080 1104 1131 1144 1164 1179 1210 1213 1215 1226 1242 1268 1270 1290 1295 1297 1315 1319 1328 1344 1386 1422 1437 1453 1474 2644 2816 2859 2880 2894 2904 2910 2920 2936 2967 2980 2987 3008 3020 3022 3090", "structure_Å": "Rh1 0.00 0.00 0.99; C2 1.12 -1.60 2.08; H3 2.01 -1.76 1.45; C4 1.13 -0.43 2.84; H5 2.02 0.21 2.75; C6 0.29 -0.27 4.10; H7 0.70 0.55 4.72; H8 0.41 -1.18 4.71; C9 -1.19 0.00 3.80; H10 -1.41 1.07 3.92; H11 -1.84 -0.52 4.53; C12 -1.63 -0.43 2.39; H13 -2.53 0.18 2.11; C14 -1.93 -1.86 2.16; H15 -3.00 -2.10 2.27; C16 -1.05 -2.86 2.88; H17 -1.09 -2.65 3.97; H18 -1.47 -3.87 2.76; C19 0.42 -2.90 2.41; H20 0.48 -3.53 1.50; H21 1.03 -3.42 3.17; C22 0.55 4.38 1.04; H23 1.61 5.27 1.38; C24 -0.87 4.35 1.37; H25 -1.44 5.28 1.53; C26 -1.27 3.05 1.80; H27 -2.09 2.89 2.51; C28 -0.06 2.19 1.83; H29 0.12 1.75 2.81; C30 1.05 3.03 1.34; H31 2.02 2.90 1.83; O32 2.84 5.74 1.47; Rh(s) -0.12 1.10 -1.39; Rh(s) 0.43 -1.52 -1.35; Rh(s) 2.29 0.23 -0.67; Rh(s) -2.34 0.68 0.02; Rh(s) -1.77 -1.98 0.08; Rh(s) 1.13 5.49 -0.70; Rh(s) -2.73 3.32 0.09; Rh(s) 1.75 2.85 -0.68; Rh(s) 3.00 7.23 0.11; Rh(s) 3.69 4.63 0.05"}}, "notes": ["Whatever has over nine atoms other than H is in a wider cell than the rest. Each energy is taken against its own cell's clean slab."], "doubts": ["Some of these results are doubtful; see the notes after them."], "notes_on_the_results": {"doubts": ["Rh(cod)(Cp)* has a ring that lies on the slab, and holds its Rh by only one carbon, so it's well on the way to splitting.", "Rh(cyclo[CCHCHCHCH])(cod)* has a ring that lies on the slab, and holds its Rh by only one carbon, so it's well on the way to splitting."]}, "run_times": ["a search for a fragment's poses with the learned potential PET-MAD (151 atoms): 1,930 s on 16 vCPUs (Intel Xeon).", "a search for a step's saddles with the learned potential PET-MAD (152 atoms): 3,019 s on 16 vCPUs (AMD EPYC).", "rev-vdW-DF2 search for a saddle and its ends in our DFT code, with the learned potential PET-MAD choosing the steps, 2 runs (152 atoms): 1,507 to 9,339 s each on 16 vCPUs (AMD EPYC, Intel Xeon).", "rev-vdW-DF2 relaxation of a slab in our DFT code (120 atoms): 124 s on 16 vCPUs (AMD EPYC).", "rev-vdW-DF2 single point on a slab in our DFT code, with a search for lower electronic states, 3 runs (120 to 152 atoms): 92 to 2,467 s each on 16 vCPUs (AMD EPYC, Intel Xeon).", "r²SCAN+rVV10 single point on a slab in our DFT code, with a search for lower electronic states, 2 runs (120 to 152 atoms): 231 to 392 s each on 16 vCPUs (AMD EPYC).", "optB88-vdW single point on a slab in our DFT code, with a search for lower electronic states, 2 runs (120 to 152 atoms): 150 to 152 s each on 16 vCPUs (AMD EPYC).", "RPBE single point on a slab in our DFT code, with a search for lower electronic states, 2 runs (120 to 152 atoms): 76 to 115 s each on 16 vCPUs (AMD EPYC, Intel Xeon).", "searches for saddles and their ends with a learned potential, and not DFT (152 atoms): 22 s on one shared H100.", "rev-vdW-DF2 force constants of an adsorbate by finite differences in our DFT code, 6 runs (152 atoms): 1,972 to 5,447 s each on 16 vCPUs (AMD EPYC, Intel Xeon)."]}